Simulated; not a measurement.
{"formula": "Ho2CoIn8", "space_group": "P4/mmm", "property": "phonon-limited electrical resistivity", "method": {"name": "An attempt at harmonic phonons and their coupling to the electrons by linear response in r²SCAN, without spin–orbit coupling, and then at the Boltzmann equation, whose result our own script scales to the converged plasma energy", "program": "our DFT code", "known_error": "In our tests it gave 0.35 to 1.6 times the measured resistivities of 37 compounds, and typically 0.85 times, but no crystal in those tests has 4f moments."}, "notes": ["Our DFT code relaxed the crystal again in r²SCAN, where its volume is the same. Linear response gave its harmonic phonons and their coupling to the electrons, on a mesh that stands for a supercell 12 Å wide. The electrons' smearing of 0.4 eV, with which the phonons were calculated, can hide a weak charge-density wave. For the sums over the Fermi surface, the phonons and their coupling were interpolated onto a much denser mesh.", "The 4f moments of Ho, which would scatter the carriers too, are left out.", "The remaining notes are on the crystal's structure and ground state.", "Ho is calculated as trivalent, with its 4f electrons held in the core, so their moment and levels are left out. Its PAW file is pslibrary's, regenerated with an added f projector that was set by agreement with VASP."], "caution": "Some of these results are doubtful; see the notes after them.", "structure": {"cell": {"a": 4.549, "c": 12.038}, "sites": [["Ho", "2g", 0, 0, 0.307], ["Co", "1a", 0, 0, 0], ["In", "2e", 0, 0.5, 0.5], ["In", "2h", 0.5, 0.5, 0.3065], ["In", "4i", 0, 0.5, 0.1192]], "relaxed_in": "r²SCAN", "starting_structure": "a calculated one from the Materials Project"}, "values": {"resistivity_300K_microohm_cm": null}, "ground_state": {"method": "r²SCAN", "program": "our DFT code", "energy_above_hull_meV_per_atom": 0, "magnetic_order_without_4f_moments": "antiferromagnetic", "kind_of_order_is_decided_in_this_method": false}, "notes_on_the_results": {"notes": ["No value is given. The ground state has moments, which a run in PBEsol didn't keep, and this calculation is of the crystal without them.", "The run's numbers follow all the same. They may be far off.", "By the Boltzmann equation, phonons give a perfect crystal 17.0 μΩ cm at 300 K, as the inverse of its mean conductivity. It is 13.6 in the plane of a and b, and 34.7 along c.", "Carriers, in r²SCAN: a plasma energy of 4.69 eV, 0.40 states per eV per atom at the Fermi level, and a root mean square speed of 0.69 × 10⁶ m/s. The plasma energy is a root mean square over directions. It is 5.26 in the plane of a and b, and 3.26 along c. The density of states is averaged over much less than 0.1 eV, and a mean over that range differs from it.", "Scattering: λ = 0.32, and λ_tr = 0.34 with each collision counted by how much it turns the current. Half of λ_tr comes from phonons under 11.6 meV. The lifetime, by Drude's formula, is 13.1 fs.", "In μΩ cm, the resistivity is 1207 λ_tr over the square of the plasma energy in eV, times 0.98 for how fully 300 K excites the phonons, and times 0.94 for the rest: the current favours the states that scatter least, and the bands change within kT of the Fermi level. With only the temperature and the phonons' excitation changed, as in Ziman's formula, it rises by 0.347% per K at 300 K, and falls to 3.34 μΩ cm at 77 K, where that formula errs high. Half of the resistivity at 77 K comes from phonons under 10.7 meV.", "The mean free path, weighted by the current, is 10.0 nm. A square wire 8 nm wide along a, the best of three directions at right angles, would have 26.6 μΩ cm, if its walls scatter every electron diffusely. Wires in other directions may differ: in our two tests on cubic metals, they gave up to 7% more in NiAl, and about twice as much in ReO₃.", "By Drude's formula, the resistivity is scaled from the plasma energy on the Fermi surface's mesh to the converged one. The mean free path isn't scaled, and its change with the mesh isn't given. With an eighth of the points on the mesh for the Fermi surface, the resistivity comes out within 1%, and the wire's differs by under 1%. The density of states on the mesh for the Fermi surface is 4% above the converged one, so λ is probably about as much too high. The figure that is given for the states at the Fermi level is the converged one, and not the mesh's. The phonons' own mesh wasn't refined. The phonons were calculated directly at none of the wavevectors that would double the primitive cell, so an instability there could be missed.", "The remaining notes are on the crystal's structure and ground state.", "The magnetic order is undecided, since the lowest states are too close to rank with confidence. Only some starts reach its moments, and DFT often gives such a metal moments that the real one lacks, so this one's may not be real. In the real crystal, ordered 4f spins can induce such weak moments, and set their order."]}, "run_times": {"this_property": ["Our DFT code, r²SCAN single point, 2 runs (11 atoms): 6 s (36 k-points) and 28 s (384 k-points) on 4 vCPUs.", "Our DFT code, r²SCAN relaxation (11 atoms, 144 k-points, 2 steps): 8 s on 16 vCPUs (AMD EPYC).", "Our DFT code, r²SCAN DFPT electron–phonon coupling with its ground state, Boltzmann resistivity and Eliashberg equations (11 atoms, 243 k-points, 9-point q-mesh, 4,608-point fine k- and q-mesh): 34 min on 60 vCPUs (Intel Xeon).", "Together these used 34 vCPU-hours."]}}